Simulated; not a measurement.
{"formula": "Ca2BN2F", "space_group": "Pnma", "property": "orbital make-up of the electronic states", "method": {"name": "r²SCAN, with Löwdin's projections of the states", "program": "our DFT code", "known_error": "In our tests on 61 crystals, our DFT code and VASP agreed within 0.05 eV on a centre and 1 point on a share nine times in ten, but another choice of orbitals often changes a share by 10 to 60% of itself, and typically moves a centre by 0.1 eV, or by 0.3 for an early metal's d and 0.7 for a metal's p."}, "notes": ["Our DFT code projects the states on free atoms' orbitals, made orthogonal by Löwdin's method, and our own script averages over energy, so counts and shares are approximate.", "A shell's centre is the mean energy of the middle 80% of its filled states, over all its element's atoms, and its marks are the means around their 10% and 90% points. Its count includes its share of the bonds, so a formally empty shell has one too.", "What a shell has below the lowest energy that is counted, as in the 2s bands of N, O and F, is left out, so its count can be short.", "Energies are from the valence-band top, and states are counted down to −12 eV. A shell may have gaps between its marks, so its centre is a mean and needn't be a level. Weight in a distant band can pull a mark far out, and the centre too.", "The shares of the highest filled and the lowest empty state are means over any states that are degenerate with them. Those within 0.3 eV can differ, since a flatter band nearby can outweigh that state.", "The rest of the states lies in shells that aren't named, such as most elements' outer s, or in no orbital, as between the atoms. At the lowest empty state it is so large that the named shells are a poor description. Most metals' empty p shells aren't projected on, so their neighbours' counts and shares take in part of that weight.", "The empty d shell of Ca is projected on for the shares, and not for the counts.", "The d shell of Ca is wide enough to take in part of the neighbours' states, so its weight in the filled states can be too high.", "The remaining notes are on the crystal's structure and ground state.", "The gap in r²SCAN is typically 20 to 30% too narrow, by our tests."], "structure": {"cell": {"a": 9.153, "b": 3.649, "c": 9.946}, "sites": [["Ca", "4c", 0.0255, 0.25, 0.1568], ["Ca", "4c", 0.1755, 0.25, 0.526], ["B", "4c", 0.2355, 0.25, 0.8245], ["N", "4c", 0.1533, 0.25, 0.9368], ["N", "4c", 0.3216, 0.25, 0.7178], ["F", "4c", 0.4592, 0.25, 0.105]], "relaxed_in": "r²SCAN", "starting_structure": "a calculated one from the Materials Project"}, "values": {"filled_shells": {"B 2p": {"electrons_per_atom": 1.5, "centre_eV": -3.12, "lower_mark_eV": -4.1, "upper_mark_eV": -2.6}, "N 2p": {"electrons_per_atom": 4.5, "centre_eV": -2.33, "lower_mark_eV": -4.2, "upper_mark_eV": -0.6}, "F 2p": {"electrons_per_atom": 5.8, "centre_eV": -5.25, "lower_mark_eV": -5.7, "upper_mark_eV": -4.7}}, "shares_within_0.3_eV_of_the_valence_band_top_percent": {"N 2p": 91, "Ca 3d": 6, "the rest": 2}, "shares_within_0.3_eV_of_the_conduction_band_bottom_percent": {"Ca 3d": 61, "B 2p": 13, "N 2p": 10, "F 2p": 1, "the rest": 15}, "shares_of_the_highest_filled_state_percent": {"N 2p": 94, "Ca 3d": 4, "the rest": 2}, "shares_of_the_lowest_empty_state_percent": {"Ca 3d": 8, "N 2p": 2, "the rest": 89}}, "ground_state": {"method": "r²SCAN", "program": "our DFT code", "energy_above_hull_meV_per_atom": 0, "magnetic_order": "none"}, "run_times": {"this_property": ["Our DFT code, r²SCAN single point with density of states, 2 runs (24 atoms, 63 k-points, 540-point k-mesh for the density of states): 18 to 65 s each on 16 vCPUs.", "Of these, the runs added for the analysis of the shells used 4.8 vCPU-minutes.", "Of these, the runs added for the analysis of the band edges used 17 vCPU-minutes."]}}